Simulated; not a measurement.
{"formula": "Li2BeSiTe4", "space_group": "I-4", "property": "effective masses", "method": {"name": "r²SCAN+rVV10 without spin–orbit coupling or phonons, as the bare bands' conductivity masses, averaged over each edge's carriers at 300 K", "program": "The DFT code and BoltzTraP2 26.3.1", "known_error": "In our tests against HSE06 with spin–orbit coupling, r²SCAN's mean masses were 8% off for the electrons of 12 semiconductors and 13% off for the holes of nine, which were mostly too light."}, "notes": ["A carrier's mass is the harmonic mean over directions.", "The distance to the next band is the least at one k-point, among the states within 0.1 eV of the edge.", "Spin–orbit coupling on its heavy atoms can change the masses markedly.", "Coordinates of k are in the reciprocal axes of the conventional cell.", "The remaining notes are on the crystal's structure and ground state.", "The gap in r²SCAN+rVV10 is typically 20 to 30% too narrow, by our tests.", "With spin–orbit coupling a gap in r²SCAN+rVV10 is usually too narrow, so it needn't be nearer the real one than the gap without."], "values": {"electron_mass_mₑ": 0.62, "electron_masses_by_direction_mₑ": {"in the ab plane": 0.72, "along c": 0.48}, "electron_density_of_states_mass_mₑ": 0.61, "effective_density_of_conduction_states_at_300_K_per_cm3": 1.2e+19, "conduction_bottom_at": "zone-boundary point k = (0, 0, 1)", "distance_to_the_next_conduction_band_eV": 0.95, "hole_mass_mₑ": 0.53, "hole_masses_by_direction_mₑ": {"in the ab plane": 0.62, "along c": 0.41}, "hole_density_of_states_mass_mₑ": 0.49, "effective_density_of_valence_states_at_300_K_per_cm3": 8.6e+18, "valence_top_at": "Γ", "distance_to_the_next_valence_band_eV": 0.2}, "structure": {"cell": {"a": 6.278, "c": 10.99}, "sites": [["Li", "2a", 0, 0, 0], ["Li", "2c", 0, 0.5, 0.25], ["Be", "2b", 0, 0, 0.5], ["Si", "2d", 0, 0.5, 0.75], ["Te", "8g", 0.2149, 0.2483, 0.6195]], "relaxed_in": "r²SCAN+rVV10", "starting_structure": "a calculated one from the Alexandria database"}, "ground_state": {"method": "r²SCAN+rVV10", "program": "dft", "energy_above_hull_meV_per_atom": 7, "magnetic_order": "none"}, "run_times": {"this_property": ["r²SCAN+rVV10 single point with band energies (8 atoms, 4×4×4 k-mesh, bands at 39 k-points): 15 s on 4 vCPUs (Intel Xeon).", "r²SCAN+rVV10 single point with band energies, 5 runs (8 atoms, 4×4×4 k-mesh): from 8 s (bands at 263 k-points) to 17 s (bands at 241 k-points) on 16 vCPUs, summing to 57 s.", "BoltzTraP2, band interpolation and Boltzmann transport (8 atoms, 4 bands, 727 irreducible k-points): 23 s on 4 vCPUs (AMD EPYC).", "Together these used 18 vCPU-minutes."]}}